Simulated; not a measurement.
{"formula": "La3Si6N11", "space_group": "P4bm", "property": "band gap under pressure", "method": {"name": "r²SCAN, from cells of slightly less and more volume with the shape and atoms relaxed, at 0 K", "program": "dft", "known_error": "In our tests of r²SCAN on nine mostly stiff crystals without moments, the gap's dE/d ln V was on average 1.0 eV from the measured one and its dE/dP 7 meV per GPa, though a soft crystal's error per GPa can be many times that."}, "notes": ["The remaining notes are on the crystal's structure and ground state.", "The gap in r²SCAN is typically 20 to 30% too narrow, by our tests."], "values": {"gap_slope_with_pressure_meV_per_GPa": 9.0, "gap_slope_with_log_volume_eV": -1.45, "least_direct_gap_slope_with_log_volume_eV": -1.44, "hydrostatic_bulk_modulus_GPa": 161}, "structure": {"cell": {"a": 10.197, "c": 4.85}, "sites": [["La", "2a", 0, 0, 0], ["La", "4c", 0.181, 0.681, 0.0132], ["Si", "4c", 0.3833, 0.8833, 0.0442], ["Si", "8d", 0.0783, 0.2094, 0.5344], ["N", "2b", 0.5, 0, 0.0696], ["N", "4c", 0.3463, 0.8463, 0.6981], ["N", "8d", 0.0744, 0.233, 0.1817], ["N", "8d", 0.0799, 0.822, 0.6406]], "relaxed_in": "r²SCAN", "starting_structure": "a measured one from the Crystallography Open Database"}, "ground_state": {"method": "r²SCAN", "program": "dft", "energy_above_hull_meV_per_atom": 0, "band_gap_eV": 3.45, "magnetic_order": "none"}, "notes_on_the_results": {"notes": ["With 2% less and more volume (steps of 0.02 in ln V), and the shape and atoms relaxed, the pressure changes by +3.31 and −3.13 GPa, which is a bulk modulus of 161 GPa. Each 1% of volume changes a by 0.29% and c by 0.42%.", "The r²SCAN gap changes by +29 meV when squeezed and by −29 meV when stretched, so dE/d ln V is −1.45 eV and dE/dP is 9.0 meV per GPa.", "The gap stays direct, so the least direct gap has nearly the same slope."]}, "run_times": {"this_property": ["r²SCAN relaxation in a fixed cell, 5 runs (40 atoms, 72 k-points): from 19 s (1 step) to 50 s (5 steps) on 16 vCPUs (AMD EPYC), summing to 3.0 min.", "r²SCAN single point with band energies, 3 runs (40 atoms, 24 k-points): from 15 s (bands at 12 k-points) to 30 s (bands at 41 k-points) on 16 vCPUs (AMD EPYC), summing to 60 s.", "Together these used 65 vCPU-minutes."]}}